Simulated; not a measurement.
{"material": "amorphous Si₅₁Al₂₇Ca₂₂ oxide", "nominal_atomic_percent": {"Al": 10.21, "Ca": 8.32, "O": 62.19, "Si": 19.28}, "how_its_cells_were_made": "The learned potential PET-MAD-S 1.6 cooled 6 melts of about 98 atoms (starting temperature 3800 to 4400 K) at 84 to 96 K/ps, with its pressure corrected to DFT's, to 45% of their starting temperature, and then to 300 K in a few ps. VASP, in r²SCAN+rVV10 without spin, then relaxed each glass's atoms and volume at 0 K. Springs kept the hot anions from pairing. So fast a quench leaves more disorder than a real glass has, and the composition may really crystallise or unmix.", "cell": "Number 2 of 6. One cell's values scatter about the glass's.", "atoms_in_the_cell": {"Al": 10, "Ca": 8, "O": 61, "Si": 19}, "structure": {"method": "A learned potential's quench, last relaxed in r²SCAN+rVV10 by our DFT code.", "cubic_cell_side_angstrom": 10.756, "positions_angstrom": {"Al": [[4.05, 10.42, 3.74], [2.15, 8.39, 2.37], [0.06, 5.09, 3.7], [5.81, 0.79, 6.85], [2.63, 6.82, 9.83], [8.02, 3.07, 10.73], [9.03, 9.02, 3.06], [2.47, 0.85, 1.55], [6.02, 8.31, 3.57], [2.64, 3.35, 2.4]], "Ca": [[0.67, 0.36, 4.06], [6.64, 5.06, 5.64], [8.51, 10.31, 5.73], [8.66, 10.65, 9.26], [3.15, 0.87, 8.81], [4.65, 4.57, 9.14], [10.58, 5.78, 7.12], [6.39, 4.63, 1.99]], "O": [[2.47, 5.09, 9.94], [3.16, 3.07, 5.17], [8.11, 3.22, 6.38], [2.91, 0.32, 5.0], [6.73, 0.99, 5.37], [3.25, 7.06, 2.37], [7.45, 10.45, 0.84], [8.41, 4.55, 0.81], [1.81, 5.06, 6.41], [6.99, 1.37, 8.01], [8.33, 6.42, 6.75], [10.62, 4.39, 10.19], [9.99, 6.72, 10.66], [8.08, 9.05, 7.56], [3.32, 8.25, 6.8], [3.8, 5.65, 4.76], [5.79, 5.76, 0.13], [2.86, 10.08, 2.4], [1.72, 1.5, 6.89], [5.43, 9.45, 2.35], [0.01, 6.54, 4.69], [4.05, 4.54, 2.42], [0.44, 8.28, 1.95], [1.88, 0.18, 0.02], [6.35, 2.72, 0.59], [10.11, 9.12, 4.48], [1.84, 8.5, 4.13], [1.71, 3.36, 0.92], [4.27, 7.01, 9.27], [5.88, 8.54, 10.71], [10.51, 9.25, 10.38], [4.35, 2.46, 9.68], [1.73, 4.47, 3.71], [10.52, 5.36, 2.04], [10.3, 0.95, 8.32], [6.35, 3.43, 4.05], [8.71, 8.17, 1.57], [4.27, 1.58, 6.94], [8.17, 3.39, 9.07], [6.9, 7.06, 8.89], [10.55, 3.3, 7.01], [4.98, 1.11, 3.56], [7.58, 8.86, 4.02], [5.27, 9.94, 7.22], [5.07, 0.27, 0.13], [1.47, 2.74, 9.04], [1.84, 9.61, 8.59], [5.68, 6.57, 3.3], [1.53, 7.08, 8.48], [9.52, 10.65, 2.49], [5.99, 7.53, 6.48], [8.93, 1.68, 0.54], [9.77, 4.03, 4.58], [2.21, 8.26, 0.09], [1.78, 1.79, 2.85], [9.82, 1.39, 5.28], [6.03, 3.94, 7.52], [7.51, 1.45, 2.87], [3.82, 2.03, 1.43], [0.67, 8.34, 6.49], [4.79, 9.02, 4.72]], "Si": [[7.44, 7.57, 7.44], [10.1, 8.08, 0.78], [6.36, 1.82, 3.98], [5.74, 7.09, 10.01], [2.59, 4.6, 5.15], [9.57, 2.91, 5.71], [8.38, 0.74, 1.73], [9.86, 5.24, 0.6], [3.04, 1.64, 5.9], [1.38, 9.51, 10.19], [4.82, 8.67, 6.36], [4.97, 1.93, 0.29], [1.41, 3.89, 10.23], [1.89, 8.31, 7.53], [7.3, 2.99, 7.8], [0.51, 2.1, 7.85], [0.52, 8.05, 4.87], [4.11, 5.98, 3.18], [5.93, 9.85, 0.86]]}}, "density": {"method": "The volume that VASP's r²SCAN+rVV10 gave after the learned potential's quench.", "known_error": "It was 4% from the measured density (root mean square) in 45 oxide glasses and dense films.", "g_per_cm3": 2.8}, "thermal_conductivity": {"method": "Calculated by the harmonic theory of Allen and Feldman, in r²SCAN+rVV10 without spin, by our plane-wave PAW DFT code. That relaxed the cell's atoms again at its volume, to 0.003 eV/Å, and found its force constants by perturbation theory, at 500 eV and Γ. They were interpolated to 4×4×4 wavevectors, with the long-ranged forces of the Born charges. A mode's diffusivity sums its couplings to the others by the heat flux, and we gave that sum's delta function a Gaussian's standard deviation of 1.4 meV, which is four spacings of the lower half of the modes. The modes have Bose–Einstein statistics, and the structure is frozen at every temperature. Anharmonicity, the long free paths of sound waves, any electrons' heat and a film's interfaces are left out.", "known_error": "It usually reads low, and it failed its check on films. For about 55 bulk oxide glasses at room temperature, it gave a median 0.8 of the measured value, and 0.65 to 1.1 for eight in ten. About a quarter of those were measured as diffusivities, which we multiplied by our own heat capacities. For 19 oxide and nitride films the median was 0.8 too, but that range was 0.5 to 1.6, and it predicted the changes between one laboratory's films no better than assuming none. In–Zn and In–Ga–Zn oxides read 0.45 to 0.75, and no oxide of Hf or Zr could be checked. Other temperatures are nearly unchecked, and the cold values can be much lower still, as Si₃N₄'s was at 100 K.", "at_300_k_w_per_m_k": 0.972, "along_x_y_and_z_at_300_k_w_per_m_k": [0.883, 1.05, 0.985], "by_temperature_w_per_m_k": {"100 K": 0.487, "150 K": 0.68, "200 K": 0.812, "250 K": 0.904, "300 K": 0.972, "400 K": 1.06, "500 K": 1.12, "600 K": 1.16}}, "dielectric_response": {"method": "Perturbation theory in r²SCAN+rVV10 by our DFT code, on a shifted 2×2×2 mesh, with the ions' part from the harmonic modes at Γ. One soft mode can dominate that part in a cell.", "known_error": "These weren't themselves checked against measurements. In 356 oxide cells both constants were a median 2% above those of a method in VASP, whose static constant erred by about 25% against measured oxides. That one was 1.6 to 1.8 times too high for five of nine films with much La or Zr, and only 0.4 to 0.6 of the four highest measured constants, those of Nb₂O₅, SrTa₂O₆, LaLuO₃ and a bismuth borate.", "electronic_dielectric_constant": 2.6, "static_dielectric_constant": 8.31, "mean_born_charges_e": {"Al": 2.75, "Ca": 2.41, "O": -1.75, "Si": 3.16}}, "run_times": ["r²SCAN+rVV10 relaxation, perturbation theory with a field and Allen–Feldman sums in our DFT code (98 atoms): 514 s on 16 vCPUs (AMD EPYC)."]}